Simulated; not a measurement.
{"material": "PtSi on GaP(110)", "family": "semiconductors under one contact", "design": {"semiconductor": "GaP", "face": "(110)", "contact": "PtSi"}, "name": "PtSi on GaP(110)", "semiconductor": "GaP", "semiconductor_face": "(110)", "contact": "PtSi", "contact_structure": "MnP type", "contact_space_group": "Pnma", "spin": "none, so any magnetic order is left out", "terminating_element": null, "segregated_element": null, "method": "Periodic cells of alternating semiconductor and contact, each with two interfaces and its own orientation of the contact, which takes the strain. The learned potential PET-MAD chose each cell's endings and arrangement. Our DFT code then relaxed all but the semiconductor's middle in r²SCAN (PAW, 480 eV). A barrier joins r²SCAN's Fermi level to the bulk's HSE06 band edges through the electrostatic potential in that middle, with spin–orbit coupling in the valence edge. It and the interface energy are means of the cell's two interfaces. The interface energy is against the bulk semiconductor and the strained contact, whose strain energy is the learned potential's, at the chemical potentials given, which are in the middle of any range that is left free, and against the pure element for any added atoms. That with no reservoir has each cell at the potentials that favour it least, of those that the two crystals allow. A relaxation has settled once its forces are under 0.12 eV/Å and the next step promises under 0.03 eV, or once they are under 0.35 eV/Å and two steps have gained under 0.03 eV.", "check_against_measurements": {"summary": "The calculated electron barriers were compared with 84 published values, for cleanly laid metals and a few silicides on 16 semiconductors, and their difference between two semiconductors under one contact was 0.42 eV off (root mean square), or 0.38 eV without two partly finished cases. Diamond, SiC, GaN and ZnO were then set aside, as their barriers had been 0.6 to 1.2 eV off in separate checks of changing the contact, and on the other eleven it was 0.30 eV off, against 0.58 eV for predicting none, with barriers that were 0.16 eV too low on average, and nearly 0.4 eV on ZnS, ZnTe and CdTe. The difference between two contacts on one III–V crystal was worse than predicting none, and so was that between two nitrides or other such compounds on Si or Ge. On Ge, counting a later comparison, six of the seven contacts that were calculated under 0.35 eV measure 0.49 to 0.60. The ordered alloys, InAs, GaSb, AlSb, AlP, BP, BAs, BeTe, CdSe, the polar faces of CdS, compound contacts on any of these but Si and Ge, hole barriers, interface energies and the effect of changing the face are unchecked.", "properties": {"electron barrier": {"bar": "missed, with an error in a change of 0.42 eV, against a bar of 0.40 and 1.50 for predicting no change, once two partly finished cases are counted", "least_change_taken_as_resolved": "0.45 eV"}}, "failed": {"a barrier's change between two contacts on one III–V crystal": "an error in a change of 0.22 eV, against a bar of 0.40 and 0.17 for predicting no change", "a barrier's change between two nitrides or other such compounds on Si or Ge": "an error in a change of 0.36 eV, against a bar of 0.40 and 0.26 for predicting no change"}}, "notes": ["every interface is clean and at 0 K; the search lets the outer 3 to 4 Å of each crystal mix, which for a reactive metal can take up most or all of the contact, as that may be only 11 Å thick", "the search is short and can miss the lowest arrangement, and the barriers have no image lowering or band bending", "the k-mesh is shifted to leave out the zone's centre, so states at a band's very edge aren't sampled; a negative barrier means that the Fermi level lies in the band, and its size is rough", "VASP supplied the band edges' small steps from the k-mesh to the true extrema, and the spin–orbit shift"], "caution": "Some of these results are doubtful; see the notes after them.", "electron_barrier_eV": 1.53, "hole_barrier_eV": 0.71, "hse06_band_gap_eV": 2.23, "interface_energy_J_per_m2": 0.71, "interface_energy_with_no_reservoir_J_per_m2": 1.26, "values_are": "means over the cells", "cells_without_a_result": 0, "barrier_standard_error_eV": 0.16, "barrier_standard_error_is": "from these cells' scatter", "chemical_potentials_against_the_elements_eV": {"Ga": -0.53, "P": -0.53, "Pt": -0.69, "Si": -0.69}, "cells": [{"contact_face": "(001)", "contact_strains_percent": [6.7, -2.9], "area_angstrom2": 42.0, "formula": "Ga26P24Pt20Si18", "electron_barrier_eV": 2.0, "hole_barrier_eV": 0.23, "interface_energy_J_per_m2": 0.4, "rough_electron_barriers_at_the_semiconductors_upper_and_lower_faces_from_the_field_in_its_middle_eV": [1.92, 2.08], "k_mesh": [4, 4, 1], "largest_force_eV_per_angstrom": 0.099, "relaxation_settled": true, "thickest_mixed_layer_angstrom": 0.0, "contact_atoms": 38, "contact_atoms_over_3.6_angstrom_from_the_semiconductors": 24, "structure_from_the_learned_potential": {"lattice_angstrom": [[3.854, 5.45, 0.0], [-3.854, 5.45, 0.0], [1.898, -0.18, 38.417]], "species": ["Pt", "Pt", "Si", "Si", "Si", "Si", "Pt", "Pt", "Pt", "Pt", "Ga", "Ga", "Ga", "Ga", "P", "P", "Ga", "Ga", "P", "P", "Ga", "P", "Ga", "P", "Ga", "P", "Ga", "P", "Ga", "P", "Ga", "P", "Ga", "P", "Ga", "P", "Ga", "P", "Ga", "P", "Ga", "P", "Ga", "P", "Ga", "P", "Ga", "P", "P", "P", "Ga", "Ga", "Ga", "Ga", "P", "P", "P", "P", "Ga", "Ga", "Si", "Si", "Pt", "Pt", "Pt", "Pt", "Si", "Si", "Si", "Si", "Pt", "Pt", "Pt", "Pt", "Si", "Si", "Si", "Si", "Pt", "Pt", "Pt", "Pt", "Si", "Si", "Si", "Si", "Pt", "Pt"], "cartesian_positions_angstrom": [[-1.911, 7.073, -15.152], [1.942, 7.073, -15.152], [0.029, 3.42, -14.373], [0.029, 8.87, -14.373], [1.946, 5.494, -13.159], [-1.908, 5.494, -13.159], [0.022, 7.048, -12.89], [0.022, 1.598, -12.89], [0.017, 9.792, -12.109], [0.017, 4.342, -12.109], [-1.905, 8.175, -11.414], [1.949, 8.175, -11.414], [0.005, 10.87, -9.8], [0.005, 5.42, -9.8], [-1.921, 6.791, -9.529], [1.933, 6.791, -9.529], [-1.921, 8.195, -7.674], [1.933, 8.195, -7.673], [0.005, 9.556, -7.752], [0.005, 4.105, -7.752], [0.003, -0.003, -5.812], [-1.924, 6.811, -5.758], [0.003, 5.447, -5.812], [1.929, 6.811, -5.758], [1.927, 2.725, -3.854], [0.0, 9.538, -3.854], [-1.927, 2.725, -3.854], [0.0, 4.088, -3.854], [0.0, 0.0, -1.927], [-1.927, 6.812, -1.927], [0.0, 5.45, -1.927], [1.927, 6.812, -1.927], [-1.927, 8.175, 0.0], [0.0, 9.538, 0.0], [-1.927, 2.725, 0.0], [0.0, 4.088, 0.0], [0.0, 0.0, 1.927], [-1.927, 6.812, 1.927], [0.0, 5.45, 1.927], [1.927, 6.812, 1.927], [1.927, 2.725, 3.854], [0.0, 9.538, 3.854], [-1.927, 2.725, 3.854], [0.0, 4.088, 3.854], [-0.003, 0.004, 5.777], [-1.93, 6.816, 5.786], [-0.003, 5.453, 5.778], [1.923, 6.816, 5.786], [-0.007, 9.535, 7.687], [-0.007, 4.085, 7.689], [1.92, 8.174, 7.731], [-1.933, 8.174, 7.731], [-0.008, 10.916, 9.6], [-0.008, 5.467, 9.6], [1.919, 6.821, 9.66], [-1.936, 6.821, 9.66], [-0.011, 9.5, 11.47], [-0.01, 4.05, 11.47], [1.916, 8.085, 11.715], [-1.937, 8.085, 11.715], [-0.008, 5.27, 13.372], [-0.008, 10.72, 13.372], [1.918, 6.85, 13.911], [-1.936, 6.85, 13.911], [1.914, 4.173, 14.696], [-1.94, 4.173, 14.696], [-0.01, 2.562, 15.03], [-0.01, 8.012, 15.03], [1.913, 5.976, 16.238], [-1.941, 5.976, 16.238], [-0.012, 9.621, 16.957], [-0.012, 4.171, 16.957], [-0.017, 6.903, 17.448], [-0.017, 1.453, 17.448], [-1.938, 3.202, 18.107], [1.916, 3.202, 18.107], [0.001, 5.197, 19.214], [0.001, 10.647, 19.214], [1.908, 6.913, 19.786], [-1.945, 6.913, 19.786], [1.934, 4.187, 20.453], [-1.92, 4.187, 20.453], [-0.007, 7.927, 21.033], [-0.007, 2.477, 21.033], [1.917, 5.916, 22.141], [-1.936, 5.916, 22.141], [0.002, 9.622, 22.817], [0.002, 4.172, 22.817]]}, "structure_relaxed_in_r2scan": {"lattice_angstrom": [[3.854, 5.45, 0.0], [-3.854, 5.45, 0.0], [1.743, -0.201, 38.413]], "species": ["Pt", "Pt", "Si", "Si", "Si", "Si", "Pt", "Pt", "Pt", "Pt", "Ga", "Ga", "Ga", "Ga", "P", "P", "Ga", "Ga", "P", "P", "Ga", "P", "Ga", "P", "Ga", "P", "Ga", "P", "Ga", "P", "Ga", "P", "Ga", "P", "Ga", "P", "Ga", "P", "Ga", "P", "Ga", "P", "Ga", "P", "Ga", "P", "Ga", "P", "P", "P", "Ga", "Ga", "Ga", "Ga", "P", "P", "P", "P", "Ga", "Ga", "Si", "Si", "Pt", "Pt", "Pt", "Pt", "Si", "Si", "Si", "Si", "Pt", "Pt", "Pt", "Pt", "Si", "Si", "Si", "Si", "Pt", "Pt", "Pt", "Pt", "Si", "Si", "Si", "Si", "Pt", "Pt"], "cartesian_positions_angstrom": [[-2.006, 7.063, -15.16], [1.847, 7.063, -15.16], [0.312, 3.46, -14.395], [0.312, 8.91, -14.395], [1.94, 5.495, -13.209], [-1.914, 5.495, -13.209], [0.004, 7.077, -12.914], [0.004, 1.627, -12.914], [0.043, 9.82, -12.145], [0.043, 4.37, -12.145], [-1.843, 8.153, -11.399], [2.011, 8.153, -11.399], [-0.043, 10.844, -9.778], [-0.043, 5.394, -9.778], [-1.967, 6.774, -9.523], [1.887, 6.774, -9.523], [-1.948, 8.184, -7.652], [1.906, 8.184, -7.652], [-0.022, 9.537, -7.745], [-0.022, 4.087, -7.745], [-0.012, -0.009, -5.802], [-1.938, 6.806, -5.76], [-0.012, 5.441, -5.802], [1.916, 6.806, -5.76], [1.927, 2.725, -3.854], [0.0, 9.538, -3.854], [-1.927, 2.725, -3.854], [0.0, 4.088, -3.854], [0.0, 0.0, -1.927], [-1.927, 6.812, -1.927], [0.0, 5.45, -1.927], [1.927, 6.812, -1.927], [-1.927, 8.175, 0.0], [0.0, 9.538, 0.0], [-1.927, 2.725, 0.0], [0.0, 4.088, 0.0], [0.0, 0.0, 1.927], [-1.927, 6.812, 1.927], [0.0, 5.45, 1.927], [1.927, 6.812, 1.927], [1.927, 2.725, 3.854], [0.0, 9.538, 3.854], [-1.927, 2.725, 3.854], [0.0, 4.088, 3.854], [0.001, 0.001, 5.772], [-1.926, 6.818, 5.787], [0.001, 5.451, 5.772], [1.928, 6.818, 5.787], [0.003, 9.538, 7.692], [0.003, 4.088, 7.692], [1.93, 8.175, 7.721], [-1.924, 8.175, 7.721], [0.008, 10.917, 9.59], [0.008, 5.467, 9.59], [1.934, 6.82, 9.651], [-1.92, 6.82, 9.651], [0.011, 9.504, 11.487], [0.011, 4.054, 11.487], [1.938, 8.069, 11.699], [-1.916, 8.069, 11.699], [-0.02, 5.317, 13.347], [-0.02, 10.767, 13.347], [1.894, 6.848, 13.927], [-1.96, 6.848, 13.927], [2.053, 4.184, 14.732], [-1.801, 4.184, 14.732], [0.034, 2.543, 15.043], [0.034, 7.993, 15.043], [1.744, 5.987, 16.252], [-2.11, 5.987, 16.252], [0.182, 9.574, 16.966], [0.182, 4.124, 16.966], [-0.269, 6.852, 17.513], [-0.269, 1.402, 17.513], [-1.82, 3.235, 18.132], [2.034, 3.235, 18.132], [0.03, 5.155, 19.198], [0.03, 10.605, 19.198], [1.718, 6.93, 19.772], [-2.136, 6.93, 19.772], [2.075, 4.2, 20.466], [-1.779, 4.2, 20.466], [-0.079, 7.905, 21.042], [-0.079, 2.455, 21.042], [1.741, 5.964, 22.102], [-2.112, 5.964, 22.102], [0.221, 9.582, 22.757], [0.221, 4.132, 22.757]]}}, {"contact_face": "(100)", "contact_strains_percent": [1.9, -4.1], "area_angstrom2": 105.0, "formula": "Ga75P75Pt60Si50", "electron_barrier_eV": 1.42, "hole_barrier_eV": 0.81, "interface_energy_J_per_m2": 0.72, "k_mesh": [4, 2, 1], "largest_force_eV_per_angstrom": 0.103, "relaxation_settled": true, "thickest_mixed_layer_angstrom": 0.0, "contact_atoms": 110, "contact_atoms_over_3.6_angstrom_from_the_semiconductors": 78, "structure_from_the_learned_potential": {"lattice_angstrom": [[3.854, 5.45, 0.0], [-11.561, 10.9, 0.0], [-6.554, 1.583, 45.06]], "species": ["Pt", "Pt", "Pt", "Pt", "Pt", "Pt", "Pt", "Pt", "Pt", "Pt", "Si", "Si", "Si", "Si", "Si", "Si", "Si", "Si", "Si", "Si", "Pt", "Pt", "Pt", "Pt", "Pt", "Pt", "Pt", "Pt", "Pt", "Pt", "P", "Ga", "P", "P", "Ga", "P", "Ga", "Ga", "P", "Ga", "Ga", "P", "Ga", "Ga", "Ga", "Ga", "P", "P", "P", "P", "P", "P", "Ga", "P", "P", "P", "Ga", "Ga", "Ga", "Ga", "Ga", "Ga", "Ga", "Ga", "Ga", "P", "P", "P", "P", "P", "Ga", "P", "Ga", "P", "Ga", "P", "Ga", "P", "Ga", "P", "Ga", "P", "Ga", "P", "Ga", "P", "Ga", "P", "Ga", "P", "Ga", "P", "Ga", "P", "Ga", "P", "Ga", "P", "Ga", "P", "Ga", "P", "Ga", "P", "Ga", "P", "Ga", "P", "Ga", "P", "Ga", "P", "Ga", "P", "Ga", "P", "Ga", "P", "Ga", "P", "Ga", "P", "Ga", "P", "Ga", "P", "Ga", "P", "Ga", "P", "Ga", "P", "Ga", "P", "Ga", "P", "Ga", "P", "Ga", "P", "P", "P", "P", "P", "P", "Ga", "Ga", "Ga", "Ga", "Ga", "Ga", "Ga", "Ga", "Ga", "P", "P", "P", "P", "Ga", "P", "P", "P", "P", "P", "Ga", "Ga", "Ga", "Ga", "P", "Ga", "Ga", "Ga", "P", "Ga", "P", "Ga", "P", "P", "Ga", "P", "Pt", "Pt", "Pt", "Pt", "Pt", "Pt", "Pt", "Pt", "Pt", "Pt", "Si", "Si", "Si", "Si", "Si", "Si", "Si", "Si", "Si", "Si", "Pt", "Pt", "Pt", "Pt", "Pt", "Pt", "Pt", "Pt", "Pt", "Pt", "Si", "Si", "Si", "Si", "Si", "Si", "Si", "Si", "Si", "Si", "Pt", "Pt", "Pt", "Pt", "Pt", "Pt", "Pt", "Pt", "Pt", "Pt", "Si", "Si", "Si", "Si", "Si", "Si", "Si", "Si", "Si", "Si", "Pt", "Pt", "Pt", "Pt", "Pt", "Pt", "Pt", "Pt", "Pt", "Pt", "Si", "Si", "Si", "Si", "Si", "Si", "Si", "Si", "Si", "Si"], "cartesian_positions_angstrom": [[-10.349, 10.621, -18.414], [-7.489, 9.928, -18.39], [-5.969, 6.703, -18.348], [-9.082, 13.199, -18.365], [-0.61, 8.858, -18.277], [-4.94, 12.791, -18.307], [-3.391, 9.6, -18.29], [0.954, 5.568, -18.213], [-0.336, 3.013, -18.168], [-1.852, 6.29, -18.139], [-3.807, 7.462, -17.289], [-6.996, 13.917, -17.333], [3.093, 6.306, -17.177], [-2.363, 4.174, -17.133], [-5.282, 10.713, -17.005], [-2.043, 10.256, -16.371], [-9.051, 11.063, -16.39], [-7.406, 7.967, -16.33], [-0.468, 6.882, -16.247], [0.996, 3.526, -16.155], [-7.301, 15.699, -15.758], [-5.72, 12.813, -15.654], [-5.408, 6.966, -15.626], [-7.078, 10.132, -15.612], [-8.667, 13.213, -15.574], [-1.16, 2.806, -15.476], [-0.195, 9.098, -15.439], [1.419, 5.747, -15.403], [-3.94, 9.328, -15.393], [-2.499, 5.992, -15.24], [-2.117, 8.116, -14.259], [-0.503, 4.792, -14.049], [2.303, 6.978, -13.571], [-9.324, 12.356, -13.463], [-3.961, 5.183, -13.41], [-5.675, 12.273, -13.395], [-11.253, 10.998, -13.409], [-3.892, 10.781, -13.372], [-5.783, 6.64, -13.338], [-7.53, 10.848, -13.271], [-1.959, 8.265, -11.738], [-0.039, 4.142, -11.743], [-9.591, 13.752, -11.626], [-1.894, 2.679, -11.534], [-5.752, 13.656, -11.515], [-5.768, 8.101, -11.496], [-7.634, 15.062, -11.536], [-3.801, 4.013, -11.444], [-3.903, 9.499, -11.426], [-7.656, 9.482, -11.417], [-1.933, 6.825, -9.783], [-9.609, 12.347, -9.671], [-0.019, 5.461, -9.751], [1.947, 6.772, -9.633], [-5.773, 12.276, -9.593], [-5.783, 6.758, -9.569], [-7.643, 16.389, -9.611], [-3.836, 5.448, -9.583], [-7.701, 10.937, -9.58], [-3.874, 10.886, -9.548], [-1.918, 8.156, -7.78], [-1.914, 2.714, -7.717], [-9.622, 13.665, -7.724], [-5.788, 8.171, -7.682], [-5.774, 13.642, -7.681], [-0.006, 4.107, -7.778], [-7.686, 15.016, -7.693], [-3.841, 4.068, -7.686], [-7.707, 9.553, -7.672], [-3.852, 9.508, -7.661], [-7.708, 10.916, -5.761], [-5.774, 12.262, -5.769], [-3.848, 5.448, -5.774], [-1.922, 6.812, -5.814], [-3.849, 10.896, -5.764], [-5.78, 6.803, -5.765], [-11.551, 10.916, -5.769], [-9.631, 12.288, -5.791], [-0.001, 5.442, -5.808], [1.929, 6.81, -5.782], [-5.781, 13.625, -3.854], [-7.708, 9.538, -3.854], [-1.927, 8.175, -3.854], [-3.854, 4.088, -3.854], [-5.781, 8.175, -3.854], [-3.854, 9.538, -3.854], [1.927, 2.725, -3.854], [-7.708, 14.988, -3.854], [-1.927, 2.725, -3.854], [0.0, 4.088, -3.854], [-7.708, 10.9, -1.927], [-5.781, 12.262, -1.927], [-3.854, 5.45, -1.927], [-1.927, 6.812, -1.927], [-3.854, 10.9, -1.927], [-5.781, 6.812, -1.927], [0.0, 0.0, -1.927], [-9.634, 12.262, -1.927], [0.0, 5.45, -1.927], [1.927, 6.812, -1.927], [-5.781, 13.625, 0.0], [-7.708, 9.538, 0.0], [-1.927, 8.175, 0.0], [-3.854, 4.088, 0.0], [-5.781, 8.175, 0.0], [-3.854, 9.538, 0.0], [1.927, 2.725, 0.0], [-7.708, 14.988, 0.0], [-1.927, 2.725, 0.0], [0.0, 4.088, 0.0], [-7.708, 10.9, 1.927], [-5.781, 12.262, 1.927], [-3.854, 5.45, 1.927], [-1.927, 6.812, 1.927], [-3.854, 10.9, 1.927], [-5.781, 6.812, 1.927], [-11.561, 10.9, 1.927], [-9.634, 12.262, 1.927], [0.0, 5.45, 1.927], [1.927, 6.812, 1.927], [-5.781, 13.625, 3.854], [-7.708, 9.538, 3.854], [-1.927, 8.175, 3.854], [-3.854, 4.088, 3.854], [-5.781, 8.175, 3.854], [-3.854, 9.538, 3.854], [1.927, 2.725, 3.854], [-7.708, 14.988, 3.854], [-1.927, 2.725, 3.854], [0.0, 4.088, 3.854], [-7.703, 10.912, 5.772], [-5.784, 12.284, 5.79], [-3.855, 5.443, 5.766], [-1.933, 6.8, 5.763], [-3.861, 10.913, 5.764], [-5.781, 6.808, 5.767], [-11.569, 10.889, 5.81], [-9.638, 12.257, 5.78], [-0.001, 5.444, 5.776], [1.925, 6.809, 5.813], [-3.864, 4.05, 7.66], [-3.865, 9.545, 7.67], [0.001, 4.061, 7.684], [-7.698, 9.558, 7.693], [-7.726, 14.999, 7.777], [-5.787, 8.185, 7.681], [-1.947, 8.164, 7.682], [-5.781, 13.657, 7.727], [-9.634, 13.605, 7.718], [-1.93, 2.699, 7.781], [-3.892, 5.425, 9.549], [-3.864, 10.925, 9.582], [-0.0, 5.437, 9.582], [-7.661, 10.927, 9.615], [-1.948, 6.746, 9.566], [-5.79, 6.814, 9.59], [-9.632, 12.212, 9.632], [-5.773, 12.334, 9.67], [-7.743, 16.349, 9.752], [1.904, 6.813, 9.78], [-3.823, 9.466, 11.416], [-3.926, 4.033, 11.424], [0.03, 4.0, 11.44], [-7.655, 9.594, 11.536], [-1.937, 8.084, 11.497], [-5.772, 8.189, 11.514], [-9.624, 13.565, 11.535], [-5.758, 13.733, 11.628], [-7.767, 15.027, 11.744], [-1.98, 2.801, 11.735], [-3.702, 10.827, 13.274], [-3.92, 5.307, 13.376], [-1.959, 6.619, 13.338], [-7.423, 10.974, 13.415], [-5.702, 6.803, 13.392], [-0.135, 5.168, 13.407], [-5.497, 12.334, 13.464], [-9.28, 12.406, 13.566], [-8.237, 15.679, 14.05], [-2.135, 2.648, 14.251], [1.333, 5.977, 15.233], [-0.103, 9.302, 15.395], [-10.162, 11.178, 15.402], [-0.21, 3.631, 15.436], [-8.891, 13.686, 15.467], [-4.832, 13.19, 15.57], [-3.245, 10.107, 15.61], [-1.574, 6.945, 15.622], [-5.753, 7.344, 15.647], [-7.328, 10.212, 15.759], [-6.733, 14.403, 16.138], [-0.488, 1.413, 16.244], [-3.581, 7.939, 16.313], [-5.224, 11.038, 16.375], [-2.061, 4.784, 16.366], [-5.301, 5.236, 16.999], [1.478, 4.145, 17.132], [-8.486, 11.73, 17.172], [0.034, 7.428, 17.282], [-7.019, 8.436, 17.342], [1.99, 6.257, 18.135], [-8.056, 13.884, 18.158], [-10.616, 10.981, 18.211], [-3.401, 4.115, 18.286], [-4.958, 7.308, 18.295], [-0.617, 3.369, 18.272], [-2.13, 6.666, 18.342], [-5.248, 13.158, 18.372], [-6.511, 10.592, 18.408], [-3.653, 9.89, 18.388], [-3.283, 12.039, 19.284], [-8.705, 9.875, 19.274], [1.346, 2.24, 19.167], [-0.164, 5.516, 19.206], [-1.704, 8.83, 19.247], [-5.205, 9.333, 20.144], [-6.788, 12.602, 20.121], [3.278, 4.975, 20.028], [-2.12, 2.801, 20.094], [-3.678, 6.079, 20.111], [-5.665, 7.201, 21.097], [-7.214, 10.462, 21.139], [-8.757, 13.739, 21.002], [1.297, 6.098, 21.02], [-0.256, 9.382, 21.093], [-4.59, 13.315, 21.18], [-9.977, 11.148, 21.106], [0.053, 3.523, 21.107], [-1.487, 6.787, 21.122], [-3.036, 10.057, 21.191], [-5.026, 11.165, 22.14], [-6.581, 14.447, 22.08], [-0.392, 1.361, 22.051], [-1.927, 4.628, 22.093], [-3.488, 7.896, 22.116], [-6.955, 8.433, 22.999], [-8.489, 11.714, 22.96], [1.549, 4.072, 22.927], [-0.001, 7.341, 22.933], [-1.567, 10.619, 23.003], [-4.972, 7.318, 23.952], [-6.506, 10.588, 23.957], [-8.032, 13.866, 23.9], [1.989, 6.229, 23.868], [-3.421, 4.032, 23.902], [-5.256, 13.157, 24.031], [-10.65, 10.994, 23.956], [-0.634, 3.364, 23.956], [-2.197, 6.631, 23.924], [-3.747, 9.903, 24.06], [-3.276, 12.048, 25.031], [-8.673, 9.865, 24.96], [1.358, 2.244, 24.934], [-0.176, 5.5, 24.913], [-1.772, 8.774, 24.954], [-5.204, 9.308, 25.893], [-6.71, 12.584, 25.849], [3.319, 4.996, 25.809], [-2.109, 2.759, 25.775], [-3.687, 6.048, 25.787]]}, "structure_relaxed_in_r2scan": {"lattice_angstrom": [[3.854, 5.45, 0.0], [-11.561, 10.9, 0.0], [-6.59, 1.586, 45.025]], "species": ["Pt", "Pt", "Pt", "Pt", "Pt", "Pt", "Pt", "Pt", "Pt", "Pt", "Si", "Si", "Si", "Si", "Si", "Si", "Si", "Si", "Si", "Si", "Pt", "Pt", "Pt", "Pt", "Pt", "Pt", "Pt", "Pt", "Pt", "Pt", "P", "Ga", "P", "P", "Ga", "P", "Ga", "Ga", "P", "Ga", "Ga", "P", "Ga", "Ga", "Ga", "Ga", "P", "P", "P", "P", "P", "P", "Ga", "P", "P", "P", "Ga", "Ga", "Ga", "Ga", "Ga", "Ga", "Ga", "Ga", "Ga", "P", "P", "P", "P", "P", "Ga", "P", "Ga", "P", "Ga", "P", "Ga", "P", "Ga", "P", "Ga", "P", "Ga", "P", "Ga", "P", "Ga", "P", "Ga", "P", "Ga", "P", "Ga", "P", "Ga", "P", "Ga", "P", "Ga", "P", "Ga", "P", "Ga", "P", "Ga", "P", "Ga", "P", "Ga", "P", "Ga", "P", "Ga", "P", "Ga", "P", "Ga", "P", "Ga", "P", "Ga", "P", "Ga", "P", "Ga", "P", "Ga", "P", "Ga", "P", "Ga", "P", "Ga", "P", "Ga", "P", "Ga", "P", "Ga", "P", "P", "P", "P", "P", "P", "Ga", "Ga", "Ga", "Ga", "Ga", "Ga", "Ga", "Ga", "Ga", "P", "P", "P", "P", "Ga", "P", "P", "P", "P", "P", "Ga", "Ga", "Ga", "Ga", "P", "Ga", "Ga", "Ga", "P", "Ga", "P", "Ga", "P", "P", "Ga", "P", "Pt", "Pt", "Pt", "Pt", "Pt", "Pt", "Pt", "Pt", "Pt", "Pt", "Si", "Si", "Si", "Si", "Si", "Si", "Si", "Si", "Si", "Si", "Pt", "Pt", "Pt", "Pt", "Pt", "Pt", "Pt", "Pt", "Pt", "Pt", "Si", "Si", "Si", "Si", "Si", "Si", "Si", "Si", "Si", "Si", "Pt", "Pt", "Pt", "Pt", "Pt", "Pt", "Pt", "Pt", "Pt", "Pt", "Si", "Si", "Si", "Si", "Si", "Si", "Si", "Si", "Si", "Si", "Pt", "Pt", "Pt", "Pt", "Pt", "Pt", "Pt", "Pt", "Pt", "Pt", "Si", "Si", "Si", "Si", "Si", "Si", "Si", "Si", "Si", "Si"], "cartesian_positions_angstrom": [[-10.305, 10.624, -18.356], [-7.455, 9.942, -18.405], [-5.926, 6.704, -18.367], [-9.033, 13.215, -18.336], [-0.54, 8.858, -18.315], [-4.931, 12.796, -18.267], [-3.339, 9.58, -18.288], [0.998, 5.586, -18.26], [-0.303, 3.04, -18.166], [-1.802, 6.278, -18.143], [-3.77, 7.453, -17.255], [-6.968, 13.92, -17.259], [3.115, 6.327, -17.219], [-2.336, 4.192, -17.108], [-5.241, 10.663, -17.059], [-2.084, 10.267, -16.353], [-8.977, 11.047, -16.358], [-7.428, 7.929, -16.299], [-0.436, 6.902, -16.255], [0.998, 3.537, -16.131], [-7.293, 15.73, -15.745], [-5.708, 12.761, -15.607], [-5.446, 6.969, -15.632], [-7.002, 10.077, -15.629], [-8.689, 13.223, -15.548], [-1.121, 2.779, -15.482], [-0.209, 9.132, -15.488], [1.462, 5.754, -15.477], [-3.924, 9.29, -15.333], [-2.499, 6.07, -15.268], [-2.095, 8.158, -14.236], [-0.503, 4.8, -14.114], [2.245, 6.986, -13.579], [-9.376, 12.276, -13.478], [-3.961, 5.198, -13.448], [-5.725, 12.202, -13.367], [-11.362, 10.972, -13.375], [-3.89, 10.772, -13.346], [-5.797, 6.634, -13.33], [-7.586, 10.753, -13.32], [-1.957, 8.287, -11.706], [-0.051, 4.146, -11.769], [-9.634, 13.711, -11.639], [-1.91, 2.705, -11.534], [-5.777, 13.631, -11.513], [-5.776, 8.097, -11.497], [-7.672, 15.014, -11.524], [-3.808, 4.045, -11.458], [-3.916, 9.498, -11.399], [-7.682, 9.453, -11.419], [-1.924, 6.831, -9.774], [-9.632, 12.324, -9.681], [-0.019, 5.45, -9.761], [1.934, 6.778, -9.646], [-5.79, 12.262, -9.594], [-5.79, 6.763, -9.573], [-7.674, 16.373, -9.613], [-3.837, 5.465, -9.591], [-7.721, 10.923, -9.594], [-3.88, 10.89, -9.537], [-1.918, 8.164, -7.777], [-1.919, 2.714, -7.725], [-9.635, 13.65, -7.732], [-5.794, 8.171, -7.684], [-5.787, 13.634, -7.684], [-0.008, 4.105, -7.783], [-7.7, 15.007, -7.695], [-3.839, 4.079, -7.7], [-7.717, 9.548, -7.679], [-3.856, 9.51, -7.655], [-7.715, 10.91, -5.766], [-5.78, 12.26, -5.77], [-3.851, 5.447, -5.778], [-1.924, 6.817, -5.814], [-3.852, 10.896, -5.761], [-5.783, 6.806, -5.767], [-11.559, 10.911, -5.772], [-9.637, 12.284, -5.794], [-0.005, 5.44, -5.812], [1.926, 6.814, -5.788], [-5.781, 13.625, -3.854], [-7.708, 9.538, -3.854], [-1.927, 8.175, -3.854], [-3.854, 4.088, -3.854], [-5.781, 8.175, -3.854], [-3.854, 9.538, -3.854], [1.927, 2.725, -3.854], [-7.708, 14.988, -3.854], [-1.927, 2.725, -3.854], [0.0, 4.088, -3.854], [-7.708, 10.9, -1.927], [-5.781, 12.262, -1.927], [-3.854, 5.45, -1.927], [-1.927, 6.812, -1.927], [-3.854, 10.9, -1.927], [-5.781, 6.812, -1.927], [0.0, 0.0, -1.927], [-9.634, 12.262, -1.927], [0.0, 5.45, -1.927], [1.927, 6.812, -1.927], [-5.781, 13.625, 0.0], [-7.708, 9.538, 0.0], [-1.927, 8.175, 0.0], [-3.854, 4.088, 0.0], [-5.781, 8.175, 0.0], [-3.854, 9.538, 0.0], [1.927, 2.725, 0.0], [-7.708, 14.988, 0.0], [-1.927, 2.725, 0.0], [0.0, 4.088, 0.0], [-7.708, 10.9, 1.927], [-5.781, 12.262, 1.927], [-3.854, 5.45, 1.927], [-1.927, 6.812, 1.927], [-3.854, 10.9, 1.927], [-5.781, 6.812, 1.927], [-11.561, 10.9, 1.927], [-9.634, 12.262, 1.927], [0.0, 5.45, 1.927], [1.927, 6.812, 1.927], [-5.781, 13.625, 3.854], [-7.708, 9.538, 3.854], [-1.927, 8.175, 3.854], [-3.854, 4.088, 3.854], [-5.781, 8.175, 3.854], [-3.854, 9.538, 3.854], [1.927, 2.725, 3.854], [-7.708, 14.988, 3.854], [-1.927, 2.725, 3.854], [0.0, 4.088, 3.854], [-7.711, 10.907, 5.774], [-5.79, 12.282, 5.794], [-3.858, 5.444, 5.762], [-1.935, 6.802, 5.766], [-3.867, 10.908, 5.767], [-5.785, 6.808, 5.77], [-11.571, 10.887, 5.813], [-9.641, 12.262, 5.788], [-0.002, 5.444, 5.78], [1.925, 6.814, 5.813], [-3.866, 4.054, 7.655], [-3.873, 9.543, 7.679], [0.005, 4.073, 7.7], [-7.71, 9.551, 7.697], [-7.726, 15.0, 7.785], [-5.796, 8.179, 7.686], [-1.95, 8.165, 7.684], [-5.792, 13.644, 7.735], [-9.636, 13.607, 7.726], [-1.927, 2.708, 7.777], [-3.896, 5.431, 9.538], [-3.88, 10.916, 9.595], [0.002, 5.456, 9.592], [-7.687, 10.914, 9.619], [-1.951, 6.754, 9.572], [-5.804, 6.806, 9.595], [-9.641, 12.218, 9.647], [-5.792, 12.316, 9.685], [-7.741, 16.341, 9.764], [1.915, 6.821, 9.774], [-3.846, 9.445, 11.42], [-3.936, 4.036, 11.398], [0.026, 4.033, 11.458], [-7.69, 9.552, 11.529], [-1.943, 8.086, 11.497], [-5.793, 8.17, 11.517], [-9.637, 13.593, 11.536], [-5.798, 13.699, 11.647], [-7.778, 15.033, 11.772], [-1.978, 2.824, 11.707], [-3.752, 10.743, 13.324], [-3.92, 5.303, 13.348], [-1.97, 6.616, 13.326], [-7.529, 10.959, 13.383], [-5.748, 6.741, 13.37], [-0.133, 5.181, 13.45], [-5.546, 12.262, 13.486], [-9.346, 12.413, 13.58], [-8.238, 15.679, 14.118], [-2.12, 2.687, 14.236], [1.327, 6.051, 15.273], [-0.097, 9.267, 15.336], [-10.125, 11.182, 15.484], [-0.234, 3.658, 15.484], [-8.855, 13.654, 15.481], [-4.869, 13.194, 15.568], [-3.185, 10.05, 15.632], [-1.625, 6.946, 15.627], [-5.745, 7.294, 15.612], [-7.322, 10.251, 15.751], [-6.742, 14.416, 16.134], [-0.465, 1.43, 16.262], [-3.608, 7.899, 16.302], [-5.156, 11.016, 16.372], [-2.108, 4.791, 16.354], [-5.277, 5.179, 17.058], [1.491, 4.158, 17.109], [-8.476, 11.744, 17.225], [0.056, 7.416, 17.249], [-7.005, 8.44, 17.274], [2.023, 6.242, 18.148], [-8.042, 13.903, 18.168], [-10.589, 10.994, 18.266], [-3.374, 4.093, 18.281], [-4.966, 7.305, 18.27], [-0.57, 3.373, 18.307], [-2.108, 6.672, 18.359], [-5.214, 13.172, 18.357], [-6.489, 10.59, 18.372], [-3.642, 9.9, 18.409], [-3.266, 12.039, 19.272], [-8.665, 9.872, 19.261], [1.366, 2.252, 19.193], [-0.15, 5.528, 19.199], [-1.681, 8.83, 19.235], [-5.195, 9.336, 20.14], [-6.764, 12.62, 20.093], [3.283, 4.994, 20.037], [-2.1, 2.818, 20.087], [-3.66, 6.07, 20.101], [-5.642, 7.196, 21.056], [-7.195, 10.491, 21.094], [-8.729, 13.766, 20.989], [1.307, 6.121, 20.998], [-0.238, 9.374, 21.073], [-4.576, 13.338, 21.156], [-9.968, 11.17, 21.102], [0.068, 3.536, 21.124], [-1.475, 6.774, 21.13], [-3.023, 10.051, 21.196], [-5.001, 11.194, 22.12], [-6.555, 14.47, 22.087], [-0.378, 1.388, 22.062], [-1.912, 4.642, 22.105], [-3.468, 7.902, 22.109], [-6.934, 8.451, 22.952], [-8.477, 11.726, 22.923], [1.563, 4.085, 22.915], [0.011, 7.372, 22.914], [-1.537, 10.648, 22.964], [-4.956, 7.341, 23.926], [-6.492, 10.596, 23.901], [-8.028, 13.854, 23.874], [1.991, 6.234, 23.836], [-3.412, 4.06, 23.896], [-5.248, 13.181, 24.021], [-10.64, 10.99, 23.944], [-0.622, 3.378, 23.974], [-2.186, 6.668, 23.944], [-3.719, 9.936, 24.046], [-3.272, 12.073, 24.986], [-8.662, 9.877, 24.935], [1.355, 2.239, 24.918], [-0.183, 5.52, 24.892], [-1.754, 8.791, 24.952], [-5.192, 9.323, 25.833], [-6.703, 12.596, 25.824], [3.325, 5.002, 25.788], [-2.112, 2.769, 25.756], [-3.662, 6.05, 25.775]]}}, {"contact_face": "(001)", "contact_strains_percent": [6.7, -2.9], "area_angstrom2": 63.0, "formula": "Ga43P41Pt30Si24", "electron_barrier_eV": 1.33, "hole_barrier_eV": 0.9, "interface_energy_J_per_m2": 0.75, "k_mesh": [4, 4, 1], "largest_force_eV_per_angstrom": 0.073, "relaxation_settled": true, "thickest_mixed_layer_angstrom": 0.0, "contact_atoms": 54, "contact_atoms_over_3.6_angstrom_from_the_semiconductors": 35, "structure_from_the_learned_potential": {"lattice_angstrom": [[3.854, 5.45, 0.0], [-7.707, 5.45, 0.0], [1.859, -0.108, 40.439]], "species": ["Pt", "Pt", "Pt", "Si", "Si", "Si", "Si", "Si", "Si", "Pt", "Pt", "Pt", "Pt", "Pt", "Pt", "Ga", "Ga", "Ga", "P", "P", "Ga", "P", "P", "Ga", "P", "Ga", "Ga", "Ga", "Ga", "Ga", "P", "P", "P", "Ga", "P", "Ga", "P", "Ga", "P", "Ga", "P", "Ga", "P", "Ga", "P", "Ga", "P", "Ga", "P", "Ga", "P", "Ga", "P", "Ga", "P", "Ga", "P", "Ga", "P", "Ga", "P", "Ga", "P", "Ga", "P", "Ga", "P", "Ga", "P", "Ga", "P", "Ga", "P", "Ga", "P", "P", "P", "P", "Ga", "Ga", "Ga", "Ga", "Ga", "P", "P", "Ga", "P", "P", "P", "Ga", "Ga", "P", "Ga", "Ga", "P", "Ga", "P", "Ga", "P", "Pt", "Pt", "Pt", "Pt", "Pt", "Pt", "Si", "Si", "Si", "Si", "Si", "Si", "Pt", "Pt", "Pt", "Pt", "Pt", "Pt", "Si", "Si", "Si", "Si", "Si", "Si", "Pt", "Pt", "Pt", "Pt", "Pt", "Pt", "Si", "Si", "Si", "Si", "Si", "Si", "Pt", "Pt", "Pt"], "cartesian_positions_angstrom": [[0.332, 6.626, -16.018], [-4.773, 4.768, -16.04], [1.615, 2.983, -16.017], [-3.962, 7.329, -15.426], [2.467, 5.584, -15.344], [-2.622, 3.721, -15.347], [0.009, 2.373, -14.306], [-1.337, 6.163, -14.283], [-2.415, 9.777, -14.228], [-5.456, 6.617, -13.673], [0.809, 5.282, -13.536], [-0.309, 8.418, -13.512], [-2.926, 7.592, -13.292], [3.553, 5.703, -13.245], [-1.548, 3.944, -13.197], [-3.796, 5.2, -12.27], [1.62, 7.218, -12.102], [-5.709, 8.013, -11.578], [0.193, 4.128, -11.58], [-3.816, 9.538, -11.508], [-1.585, 8.549, -11.237], [1.912, 6.816, -9.735], [-1.865, 6.833, -9.616], [-3.897, 5.454, -9.724], [-5.799, 6.809, -9.559], [0.034, 5.429, -9.601], [-3.871, 10.914, -9.567], [-1.939, 2.741, -7.782], [-1.901, 8.176, -7.681], [-5.778, 8.182, -7.668], [-3.84, 4.121, -7.758], [-0.003, 4.075, -7.689], [-3.847, 9.523, -7.666], [-3.842, 5.45, -5.792], [-1.916, 6.814, -5.764], [-7.712, 5.458, -5.77], [-5.777, 6.802, -5.76], [0.005, 5.453, -5.776], [-1.931, 1.377, -5.818], [-1.927, 8.175, -3.854], [-3.854, 4.088, -3.854], [-5.781, 8.175, -3.854], [-3.854, 9.538, -3.854], [-1.927, 2.725, -3.854], [0.0, 4.088, -3.854], [-3.854, 5.45, -1.927], [-1.927, 6.812, -1.927], [-7.708, 5.45, -1.927], [-5.781, 6.812, -1.927], [0.0, 5.45, -1.927], [-1.927, 1.362, -1.927], [-1.927, 8.175, 0.0], [-3.854, 4.088, 0.0], [-5.781, 8.175, 0.0], [-3.854, 9.538, 0.0], [-1.927, 2.725, 0.0], [0.0, 4.088, 0.0], [-3.854, 5.45, 1.927], [-1.927, 6.812, 1.927], [-7.708, 5.45, 1.927], [-5.781, 6.812, 1.927], [0.0, 5.45, 1.927], [-1.927, 1.362, 1.927], [-1.927, 8.175, 3.854], [-3.854, 4.088, 3.854], [-5.781, 8.175, 3.854], [-3.854, 9.538, 3.854], [-1.927, 2.725, 3.854], [0.0, 4.088, 3.854], [-3.864, 5.444, 5.796], [-1.93, 6.802, 5.772], [-7.706, 5.459, 5.768], [-5.778, 6.82, 5.81], [-0.001, 5.446, 5.771], [-1.935, 1.359, 5.761], [-0.006, 4.064, 7.676], [-3.846, 9.541, 7.682], [-3.875, 4.093, 7.745], [-1.946, 2.728, 7.674], [-1.933, 8.165, 7.693], [-5.772, 8.176, 7.765], [-0.009, 5.426, 9.583], [-3.837, 10.92, 9.582], [1.912, 6.78, 9.555], [-1.943, 6.768, 9.595], [-3.894, 5.461, 9.699], [-5.782, 6.857, 9.764], [-0.056, 4.059, 11.483], [-3.782, 9.541, 11.488], [-1.977, 2.707, 11.449], [-1.905, 8.113, 11.502], [-3.891, 4.06, 11.62], [-5.79, 8.27, 11.745], [-7.596, 5.655, 13.216], [1.88, 6.789, 13.359], [-0.01, 5.29, 13.475], [-1.797, 6.852, 13.495], [-4.172, 4.414, 13.991], [-5.695, 7.933, 14.206], [-3.546, 6.567, 15.073], [-2.282, 2.855, 15.167], [2.811, 4.695, 15.264], [-6.246, 5.877, 15.362], [-1.207, 8.032, 15.449], [0.252, 3.837, 15.505], [-1.992, 5.009, 16.187], [-0.641, 1.482, 16.231], [-3.302, 8.807, 16.253], [-3.417, 2.701, 17.244], [-4.573, 6.283, 17.249], [1.695, 4.45, 17.372], [-0.473, 5.928, 17.87], [-5.587, 4.144, 17.892], [0.831, 2.251, 17.984], [-4.181, 8.275, 18.566], [2.225, 6.453, 18.57], [-2.904, 4.664, 18.586], [-2.026, 7.249, 19.158], [-7.147, 5.45, 19.191], [-0.737, 3.644, 19.17], [-5.918, 7.95, 20.268], [0.462, 6.162, 20.206], [-4.678, 4.35, 20.218], [-3.545, 6.442, 20.908], [2.894, 4.612, 20.897], [-2.254, 2.8, 20.87], [-6.261, 5.939, 21.496], [0.171, 4.147, 21.448], [-1.124, 7.782, 21.446], [-3.294, 8.723, 22.141], [-0.761, 1.437, 22.121], [-2.026, 5.057, 22.097], [-4.556, 6.258, 23.204], [1.872, 4.456, 23.184], [-3.256, 2.62, 23.158], [-1.784, 9.571, 23.86], [0.79, 2.304, 23.774], [-0.491, 5.925, 23.779]]}, "structure_relaxed_in_r2scan": {"lattice_angstrom": [[3.854, 5.45, 0.0], [-7.707, 5.45, 0.0], [1.871, -0.092, 40.398]], "species": ["Pt", "Pt", "Pt", "Si", "Si", "Si", "Si", "Si", "Si", "Pt", "Pt", "Pt", "Pt", "Pt", "Pt", "Ga", "Ga", "Ga", "P", "P", "Ga", "P", "P", "Ga", "P", "Ga", "Ga", "Ga", "Ga", "Ga", "P", "P", "P", "Ga", "P", "Ga", "P", "Ga", "P", "Ga", "P", "Ga", "P", "Ga", "P", "Ga", "P", "Ga", "P", "Ga", "P", "Ga", "P", "Ga", "P", "Ga", "P", "Ga", "P", "Ga", "P", "Ga", "P", "Ga", "P", "Ga", "P", "Ga", "P", "Ga", "P", "Ga", "P", "Ga", "P", "P", "P", "P", "Ga", "Ga", "Ga", "Ga", "Ga", "P", "P", "Ga", "P", "P", "P", "Ga", "Ga", "P", "Ga", "Ga", "P", "Ga", "P", "Ga", "P", "Pt", "Pt", "Pt", "Pt", "Pt", "Pt", "Si", "Si", "Si", "Si", "Si", "Si", "Pt", "Pt", "Pt", "Pt", "Pt", "Pt", "Si", "Si", "Si", "Si", "Si", "Si", "Pt", "Pt", "Pt", "Pt", "Pt", "Pt", "Si", "Si", "Si", "Si", "Si", "Si", "Pt", "Pt", "Pt"], "cartesian_positions_angstrom": [[0.284, 6.603, -16.033], [-4.821, 4.76, -16.027], [1.573, 2.915, -16.009], [-3.959, 7.432, -15.394], [2.475, 5.708, -15.303], [-2.614, 3.813, -15.344], [0.001, 2.337, -14.275], [-1.378, 6.151, -14.314], [-2.448, 9.755, -14.218], [-5.438, 6.611, -13.679], [0.79, 5.358, -13.523], [-0.286, 8.419, -13.583], [-2.904, 7.576, -13.259], [3.551, 5.652, -13.196], [-1.541, 3.967, -13.17], [-3.767, 5.164, -12.286], [1.608, 7.264, -12.086], [-5.707, 7.989, -11.578], [0.219, 4.134, -11.608], [-3.824, 9.483, -11.463], [-1.542, 8.572, -11.261], [1.9, 6.812, -9.728], [-1.87, 6.833, -9.642], [-3.907, 5.423, -9.73], [-5.801, 6.796, -9.558], [0.019, 5.416, -9.61], [-3.874, 10.901, -9.563], [-1.939, 2.728, -7.77], [-1.901, 8.165, -7.688], [-5.782, 8.172, -7.676], [-3.839, 4.108, -7.744], [-0.004, 4.07, -7.694], [-3.849, 9.517, -7.668], [-3.848, 5.447, -5.792], [-1.92, 6.811, -5.767], [-7.712, 5.453, -5.77], [-5.779, 6.805, -5.764], [0.001, 5.447, -5.781], [-1.931, 1.371, -5.813], [-1.927, 8.175, -3.854], [-3.854, 4.088, -3.854], [-5.781, 8.175, -3.854], [-3.854, 9.538, -3.854], [-1.927, 2.725, -3.854], [0.0, 4.088, -3.854], [-3.854, 5.45, -1.927], [-1.927, 6.812, -1.927], [-7.708, 5.45, -1.927], [-5.781, 6.812, -1.927], [0.0, 5.45, -1.927], [-1.927, 1.362, -1.927], [-1.927, 8.175, 0.0], [-3.854, 4.088, 0.0], [-5.781, 8.175, 0.0], [-3.854, 9.538, 0.0], [-1.927, 2.725, 0.0], [0.0, 4.088, 0.0], [-3.854, 5.45, 1.927], [-1.927, 6.812, 1.927], [-7.708, 5.45, 1.927], [-5.781, 6.812, 1.927], [0.0, 5.45, 1.927], [-1.927, 1.362, 1.927], [-1.927, 8.175, 3.854], [-3.854, 4.088, 3.854], [-5.781, 8.175, 3.854], [-3.854, 9.538, 3.854], [-1.927, 2.725, 3.854], [0.0, 4.088, 3.854], [-3.856, 5.44, 5.796], [-1.924, 6.803, 5.774], [-7.697, 5.455, 5.773], [-5.769, 6.822, 5.809], [0.005, 5.442, 5.775], [-1.926, 1.357, 5.764], [0.008, 4.065, 7.688], [-3.827, 9.542, 7.695], [-3.857, 4.088, 7.741], [-1.93, 2.72, 7.679], [-1.917, 8.159, 7.699], [-5.758, 8.177, 7.764], [0.008, 5.411, 9.608], [-3.81, 10.921, 9.597], [1.931, 6.774, 9.567], [-1.918, 6.765, 9.601], [-3.866, 5.452, 9.689], [-5.75, 6.856, 9.758], [-0.03, 4.046, 11.516], [-3.756, 9.543, 11.501], [-1.948, 2.687, 11.46], [-1.878, 8.11, 11.504], [-3.864, 4.06, 11.604], [-5.764, 8.25, 11.749], [-7.527, 5.627, 13.257], [1.902, 6.725, 13.347], [-0.02, 5.276, 13.517], [-1.76, 6.89, 13.517], [-4.121, 4.467, 13.957], [-5.623, 7.929, 14.191], [-3.51, 6.579, 15.054], [-2.295, 2.825, 15.138], [2.773, 4.692, 15.232], [-6.24, 5.976, 15.414], [-1.247, 8.163, 15.412], [0.205, 3.888, 15.592], [-1.986, 4.972, 16.19], [-0.684, 1.459, 16.235], [-3.357, 8.805, 16.268], [-3.44, 2.672, 17.194], [-4.493, 6.266, 17.238], [1.737, 4.438, 17.376], [-0.503, 5.922, 17.912], [-5.614, 4.172, 17.887], [0.792, 2.257, 17.984], [-4.204, 8.259, 18.575], [2.184, 6.437, 18.596], [-2.931, 4.624, 18.577], [-2.021, 7.313, 19.152], [-7.158, 5.504, 19.187], [-0.739, 3.662, 19.174], [-5.953, 7.963, 20.254], [0.429, 6.164, 20.211], [-4.71, 4.372, 20.199], [-3.552, 6.462, 20.861], [2.886, 4.625, 20.866], [-2.27, 2.801, 20.84], [-6.265, 5.943, 21.504], [0.161, 4.152, 21.467], [-1.137, 7.802, 21.445], [-3.322, 8.722, 22.132], [-0.777, 1.433, 22.102], [-2.057, 5.044, 22.074], [-4.527, 6.252, 23.156], [1.894, 4.446, 23.156], [-3.25, 2.639, 23.121], [-1.84, 9.614, 23.854], [0.728, 2.353, 23.758], [-0.548, 5.969, 23.75]]}}, {"contact_face": "(001)", "contact_strains_percent": [5.2, -1.6], "area_angstrom2": 105.0, "formula": "Ga65P65Pt50Si40", "electron_barrier_eV": 1.34, "hole_barrier_eV": 0.89, "interface_energy_J_per_m2": 0.97, "rough_electron_barriers_at_the_semiconductors_upper_and_lower_faces_from_the_field_in_its_middle_eV": [1.41, 1.28], "k_mesh": [4, 2, 1], "largest_force_eV_per_angstrom": 0.05, "relaxation_settled": true, "thickest_mixed_layer_angstrom": 0.0, "contact_atoms": 90, "contact_atoms_over_3.6_angstrom_from_the_semiconductors": 57, "structure_from_the_learned_potential": {"lattice_angstrom": [[3.854, 5.45, 0.0], [-11.561, 10.9, 0.0], [4.657, -6.42, 38.51]], "species": ["Pt", "Pt", "Pt", "Pt", "Pt", "Si", "Si", "Si", "Si", "Si", "Si", "Si", "Si", "Si", "Pt", "Pt", "Pt", "Pt", "Pt", "Pt", "Pt", "Pt", "Pt", "Si", "Pt", "P", "Ga", "Ga", "P", "Ga", "Ga", "P", "P", "Ga", "P", "Ga", "P", "P", "P", "P", "P", "Ga", "Ga", "Ga", "Ga", "Ga", "Ga", "Ga", "Ga", "Ga", "P", "P", "P", "P", "P", "Ga", "P", "Ga", "P", "Ga", "P", "Ga", "P", "Ga", "P", "Ga", "P", "Ga", "P", "Ga", "P", "Ga", "P", "Ga", "P", "Ga", "P", "Ga", "P", "Ga", "P", "Ga", "P", "Ga", "P", "Ga", "P", "Ga", "P", "Ga", "P", "Ga", "P", "Ga", "P", "Ga", "P", "Ga", "P", "Ga", "P", "Ga", "P", "Ga", "P", "Ga", "P", "Ga", "P", "Ga", "P", "Ga", "P", "Ga", "P", "Ga", "P", "Ga", "P", "Ga", "P", "Ga", "P", "Ga", "P", "P", "P", "P", "P", "P", "Ga", "Ga", "Ga", "Ga", "Ga", "Ga", "P", "Ga", "Ga", "Ga", "P", "P", "Ga", "P", "P", "P", "Ga", "P", "Ga", "Ga", "P", "P", "Ga", "Ga", "P", "Pt", "Pt", "Pt", "Pt", "Pt", "Pt", "Pt", "Pt", "Si", "Pt", "Pt", "Si", "Si", "Si", "Si", "Si", "Si", "Si", "Si", "Si", "Pt", "Pt", "Pt", "Pt", "Pt", "Pt", "Pt", "Pt", "Pt", "Pt", "Si", "Si", "Si", "Si", "Si", "Si", "Si", "Si", "Si", "Si", "Pt", "Pt", "Pt", "Pt", "Pt", "Pt", "Pt", "Pt", "Pt", "Pt", "Si", "Si", "Si", "Si", "Si", "Si", "Si", "Si", "Si", "Si", "Pt", "Pt", "Pt", "Pt", "Pt"], "cartesian_positions_angstrom": [[1.675, 3.613, -15.94], [-8.284, 11.003, -15.764], [-6.4, 7.967, -16.023], [-1.095, 10.149, -16.076], [0.309, 6.869, -15.998], [-3.998, 6.916, -15.379], [2.696, 5.922, -15.239], [-5.364, 10.248, -15.364], [-2.554, 3.682, -15.285], [-7.492, 14.342, -14.489], [-2.641, 9.376, -14.404], [0.04, 2.635, -14.248], [-1.274, 6.096, -14.315], [-4.103, 12.779, -14.282], [-6.404, 12.371, -13.924], [-9.268, 12.91, -13.808], [0.949, 5.432, -13.621], [-0.441, 8.417, -13.662], [-6.85, 9.363, -13.64], [-5.503, 6.232, -13.604], [-11.311, 11.015, -13.285], [-2.993, 7.277, -13.242], [-4.246, 10.637, -13.279], [-8.807, 10.746, -13.224], [-1.629, 3.943, -13.062], [-3.854, 4.954, -12.172], [1.943, 7.114, -12.089], [-5.667, 7.959, -11.757], [0.168, 4.362, -11.596], [-5.987, 13.362, -11.636], [-9.63, 13.718, -11.483], [-7.998, 9.438, -11.522], [-7.67, 15.017, -11.449], [-1.634, 8.446, -11.344], [-3.787, 9.399, -11.345], [-3.852, 5.582, -9.788], [1.989, 6.821, -9.695], [-5.856, 6.841, -9.659], [-9.63, 12.277, -9.606], [-1.82, 6.875, -9.603], [-5.826, 12.159, -9.619], [0.067, 5.504, -9.564], [-7.757, 10.858, -9.6], [-7.669, 16.351, -9.545], [-3.875, 10.872, -9.527], [-1.913, 2.789, -7.79], [-5.814, 13.578, -7.712], [-5.789, 8.17, -7.71], [-9.615, 13.622, -7.686], [-1.887, 8.212, -7.674], [-3.833, 4.164, -7.824], [0.032, 4.096, -7.692], [-7.743, 9.488, -7.694], [-7.7, 14.978, -7.649], [-3.849, 9.51, -7.628], [-7.72, 10.884, -5.781], [-5.793, 12.242, -5.771], [-3.835, 5.454, -5.81], [-1.905, 6.822, -5.774], [-3.857, 10.906, -5.75], [-5.778, 6.803, -5.783], [-11.566, 10.917, -5.76], [-9.632, 12.259, -5.767], [0.019, 5.464, -5.772], [1.928, 6.848, -5.83], [-5.781, 13.625, -3.854], [-7.708, 9.538, -3.854], [-1.927, 8.175, -3.854], [-3.854, 4.088, -3.854], [-5.781, 8.175, -3.854], [-3.854, 9.538, -3.854], [1.927, 2.725, -3.854], [-7.708, 14.988, -3.854], [-1.927, 2.725, -3.854], [0.0, 4.088, -3.854], [-7.708, 10.9, -1.927], [-5.781, 12.262, -1.927], [-3.854, 5.45, -1.927], [-1.927, 6.812, -1.927], [-3.854, 10.9, -1.927], [-5.781, 6.812, -1.927], [0.0, 0.0, -1.927], [-9.634, 12.262, -1.927], [0.0, 5.45, -1.927], [1.927, 6.812, -1.927], [-5.781, 13.625, 0.0], [-7.708, 9.538, 0.0], [-1.927, 8.175, 0.0], [-3.854, 4.088, 0.0], [-5.781, 8.175, 0.0], [-3.854, 9.538, 0.0], [1.927, 2.725, 0.0], [-7.708, 14.988, 0.0], [-1.927, 2.725, 0.0], [0.0, 4.088, 0.0], [-7.708, 10.9, 1.927], [-5.781, 12.262, 1.927], [-3.854, 5.45, 1.927], [-1.927, 6.812, 1.927], [-3.854, 10.9, 1.927], [-5.781, 6.812, 1.927], [-11.561, 10.9, 1.927], [-9.634, 12.262, 1.927], [0.0, 5.45, 1.927], [1.927, 6.812, 1.927], [-5.781, 13.625, 3.854], [-7.708, 9.538, 3.854], [-1.927, 8.175, 3.854], [-3.854, 4.088, 3.854], [-5.781, 8.175, 3.854], [-3.854, 9.538, 3.854], [1.927, 2.725, 3.854], [-7.708, 14.988, 3.854], [-1.927, 2.725, 3.854], [0.0, 4.088, 3.854], [-7.696, 10.901, 5.799], [-5.766, 12.26, 5.767], [-3.86, 5.454, 5.781], [-1.935, 6.816, 5.786], [-3.841, 10.892, 5.789], [-5.784, 6.826, 5.816], [-11.58, 10.904, 5.758], [-9.642, 12.239, 5.744], [-0.014, 5.45, 5.785], [1.914, 6.813, 5.777], [-7.735, 14.946, 7.639], [-3.869, 4.093, 7.695], [-0.02, 4.086, 7.711], [-3.846, 9.521, 7.712], [-7.686, 9.564, 7.766], [-9.671, 13.613, 7.643], [-1.949, 2.728, 7.711], [-5.766, 13.646, 7.667], [-1.916, 8.155, 7.744], [-5.784, 8.192, 7.777], [-7.768, 16.325, 9.535], [-9.67, 12.179, 9.493], [-3.828, 10.91, 9.604], [-3.878, 5.447, 9.628], [-0.011, 5.451, 9.657], [1.898, 6.808, 9.634], [-5.714, 12.322, 9.606], [-7.68, 10.954, 9.708], [-1.944, 6.799, 9.673], [-5.795, 6.823, 9.715], [-7.805, 14.902, 11.452], [-5.583, 13.957, 11.303], [0.038, 4.014, 11.534], [-1.978, 2.774, 11.532], [-9.676, 13.422, 11.441], [-3.897, 4.166, 11.575], [-3.72, 9.696, 11.614], [-1.906, 8.123, 11.659], [-6.057, 7.186, 12.087], [-7.811, 10.311, 12.056], [-5.57, 9.449, 13.078], [3.221, 5.508, 13.194], [-4.11, 5.82, 13.281], [-7.009, 12.961, 13.236], [-9.452, 11.747, 13.358], [-3.143, 10.849, 13.626], [-8.152, 8.339, 13.57], [0.236, 4.668, 13.79], [0.214, 2.25, 13.921], [1.682, 7.588, 13.967], [-1.715, 7.111, 13.929], [-2.178, 4.627, 14.271], [-3.933, 8.081, 14.297], [-6.76, 15.06, 14.282], [-5.371, 11.639, 14.296], [2.005, 5.278, 15.309], [-6.597, 9.215, 15.29], [-5.273, 5.9, 15.322], [-8.172, 12.573, 15.306], [-0.115, 8.086, 15.396], [-2.423, 9.009, 16.019], [-8.957, 10.176, 15.892], [-3.737, 12.31, 15.992], [1.116, 2.8, 16.062], [-0.954, 5.652, 16.197], [-6.428, 11.334, 16.621], [-7.862, 14.817, 16.518], [1.58, 7.104, 16.841], [-3.688, 4.692, 16.714], [-4.995, 7.958, 16.701], [-3.971, 10.305, 17.369], [-5.42, 13.611, 17.245], [-10.71, 11.578, 17.187], [-0.841, 3.594, 17.395], [-2.545, 6.955, 17.428], [-8.115, 10.579, 18.205], [2.057, 3.092, 18.282], [0.051, 6.18, 18.388], [-1.384, 9.453, 18.38], [-6.671, 7.286, 18.297], [-5.696, 9.67, 18.94], [-7.17, 13.054, 18.85], [2.955, 5.48, 18.844], [-2.68, 3.3, 19.123], [-4.163, 6.324, 19.141], [-8.35, 8.53, 19.543], [-9.73, 11.814, 19.485], [0.315, 4.106, 19.582], [-1.525, 7.453, 19.721], [-2.987, 10.745, 19.646], [-5.57, 11.718, 20.222], [-7.015, 15.072, 20.158], [-0.913, 2.014, 20.193], [-2.518, 5.177, 20.632], [-4.114, 8.409, 20.365], [-6.745, 9.286, 21.188], [-8.158, 12.572, 21.138], [1.936, 4.999, 21.127], [0.187, 8.163, 21.315], [-5.17, 5.896, 21.437], [-3.941, 12.384, 21.888], [-9.167, 10.158, 21.838], [0.946, 2.488, 21.828], [-0.503, 5.783, 21.801], [-2.556, 9.176, 21.986]]}, "structure_relaxed_in_r2scan": {"lattice_angstrom": [[3.854, 5.45, 0.0], [-11.561, 10.9, 0.0], [4.653, -6.457, 38.522]], "species": ["Pt", "Pt", "Pt", "Pt", "Pt", "Si", "Si", "Si", "Si", "Si", "Si", "Si", "Si", "Si", "Pt", "Pt", "Pt", "Pt", "Pt", "Pt", "Pt", "Pt", "Pt", "Si", "Pt", "P", "Ga", "Ga", "P", "Ga", "Ga", "P", "P", "Ga", "P", "Ga", "P", "P", "P", "P", "P", "Ga", "Ga", "Ga", "Ga", "Ga", "Ga", "Ga", "Ga", "Ga", "P", "P", "P", "P", "P", "Ga", "P", "Ga", "P", "Ga", "P", "Ga", "P", "Ga", "P", "Ga", "P", "Ga", "P", "Ga", "P", "Ga", "P", "Ga", "P", "Ga", "P", "Ga", "P", "Ga", "P", "Ga", "P", "Ga", "P", "Ga", "P", "Ga", "P", "Ga", "P", "Ga", "P", "Ga", "P", "Ga", "P", "Ga", "P", "Ga", "P", "Ga", "P", "Ga", "P", "Ga", "P", "Ga", "P", "Ga", "P", "Ga", "P", "Ga", "P", "Ga", "P", "Ga", "P", "Ga", "P", "Ga", "P", "Ga", "P", "P", "P", "P", "P", "P", "Ga", "Ga", "Ga", "Ga", "Ga", "Ga", "P", "Ga", "Ga", "Ga", "P", "P", "Ga", "P", "P", "P", "Ga", "P", "Ga", "Ga", "P", "P", "Ga", "Ga", "P", "Pt", "Pt", "Pt", "Pt", "Pt", "Pt", "Pt", "Pt", "Si", "Pt", "Pt", "Si", "Si", "Si", "Si", "Si", "Si", "Si", "Si", "Si", "Pt", "Pt", "Pt", "Pt", "Pt", "Pt", "Pt", "Pt", "Pt", "Pt", "Si", "Si", "Si", "Si", "Si", "Si", "Si", "Si", "Si", "Si", "Pt", "Pt", "Pt", "Pt", "Pt", "Pt", "Pt", "Pt", "Pt", "Pt", "Si", "Si", "Si", "Si", "Si", "Si", "Si", "Si", "Si", "Si", "Pt", "Pt", "Pt", "Pt", "Pt"], "cartesian_positions_angstrom": [[1.733, 3.64, -15.947], [-8.302, 11.016, -15.846], [-6.396, 7.982, -16.072], [-1.047, 10.206, -16.062], [0.358, 6.972, -15.982], [-3.984, 7.012, -15.468], [2.716, 5.95, -15.206], [-5.319, 10.316, -15.356], [-2.509, 3.759, -15.32], [-7.474, 14.31, -14.525], [-2.581, 9.419, -14.416], [0.103, 2.578, -14.267], [-1.198, 6.094, -14.372], [-4.081, 12.739, -14.309], [-6.405, 12.338, -13.924], [-9.224, 12.868, -13.844], [0.996, 5.507, -13.599], [-0.368, 8.556, -13.53], [-6.757, 9.321, -13.669], [-5.495, 6.388, -13.672], [-11.16, 10.909, -13.352], [-2.906, 7.251, -13.326], [-4.186, 10.61, -13.277], [-8.681, 10.724, -13.243], [-1.524, 3.96, -13.122], [-3.83, 5.142, -12.267], [1.587, 7.312, -12.034], [-5.696, 7.982, -11.687], [0.235, 4.344, -11.626], [-5.948, 13.346, -11.661], [-9.576, 13.686, -11.525], [-7.945, 9.417, -11.525], [-7.626, 14.996, -11.481], [-1.713, 8.308, -11.348], [-3.814, 9.39, -11.297], [-3.879, 5.548, -9.818], [1.934, 6.84, -9.698], [-5.857, 6.82, -9.63], [-9.623, 12.282, -9.623], [-1.844, 6.815, -9.561], [-5.822, 12.164, -9.625], [0.058, 5.449, -9.564], [-7.749, 10.85, -9.61], [-7.688, 16.382, -9.612], [-3.881, 10.868, -9.5], [-1.935, 2.771, -7.772], [-5.823, 13.589, -7.726], [-5.798, 8.17, -7.698], [-9.617, 13.618, -7.698], [-1.902, 8.2, -7.663], [-3.85, 4.149, -7.83], [0.019, 4.071, -7.686], [-7.745, 9.494, -7.697], [-7.712, 15.003, -7.697], [-3.857, 9.508, -7.618], [-7.724, 10.884, -5.782], [-5.801, 12.254, -5.781], [-3.848, 5.45, -5.816], [-1.91, 6.812, -5.77], [-3.867, 10.91, -5.746], [-5.785, 6.804, -5.778], [-11.568, 10.911, -5.775], [-9.634, 12.262, -5.773], [0.015, 5.451, -5.775], [1.922, 6.842, -5.824], [-5.781, 13.625, -3.854], [-7.708, 9.538, -3.854], [-1.927, 8.175, -3.854], [-3.854, 4.088, -3.854], [-5.781, 8.175, -3.854], [-3.854, 9.538, -3.854], [1.927, 2.725, -3.854], [-7.708, 14.988, -3.854], [-1.927, 2.725, -3.854], [0.0, 4.088, -3.854], [-7.708, 10.9, -1.927], [-5.781, 12.262, -1.927], [-3.854, 5.45, -1.927], [-1.927, 6.812, -1.927], [-3.854, 10.9, -1.927], [-5.781, 6.812, -1.927], [0.0, 0.0, -1.927], [-9.634, 12.262, -1.927], [0.0, 5.45, -1.927], [1.927, 6.812, -1.927], [-5.781, 13.625, 0.0], [-7.708, 9.538, 0.0], [-1.927, 8.175, 0.0], [-3.854, 4.088, 0.0], [-5.781, 8.175, 0.0], [-3.854, 9.538, 0.0], [1.927, 2.725, 0.0], [-7.708, 14.988, 0.0], [-1.927, 2.725, 0.0], [0.0, 4.088, 0.0], [-7.708, 10.9, 1.927], [-5.781, 12.262, 1.927], [-3.854, 5.45, 1.927], [-1.927, 6.812, 1.927], [-3.854, 10.9, 1.927], [-5.781, 6.812, 1.927], [-11.561, 10.9, 1.927], [-9.634, 12.262, 1.927], [0.0, 5.45, 1.927], [1.927, 6.812, 1.927], [-5.781, 13.625, 3.854], [-7.708, 9.538, 3.854], [-1.927, 8.175, 3.854], [-3.854, 4.088, 3.854], [-5.781, 8.175, 3.854], [-3.854, 9.538, 3.854], [1.927, 2.725, 3.854], [-7.708, 14.988, 3.854], [-1.927, 2.725, 3.854], [0.0, 4.088, 3.854], [-7.704, 10.901, 5.799], [-5.769, 12.261, 5.772], [-3.859, 5.454, 5.78], [-1.935, 6.823, 5.788], [-3.846, 10.89, 5.789], [-5.786, 6.824, 5.811], [-11.587, 10.9, 5.764], [-9.647, 12.238, 5.748], [-0.016, 5.449, 5.783], [1.91, 6.817, 5.779], [-7.739, 14.941, 7.652], [-3.868, 4.104, 7.701], [-0.017, 4.084, 7.705], [-3.855, 9.525, 7.717], [-7.688, 9.565, 7.771], [-9.676, 13.601, 7.651], [-1.948, 2.731, 7.711], [-5.769, 13.648, 7.668], [-1.919, 8.164, 7.74], [-5.79, 8.189, 7.759], [-7.781, 16.314, 9.545], [-9.677, 12.154, 9.499], [-3.842, 10.906, 9.612], [-3.877, 5.47, 9.624], [-0.01, 5.453, 9.636], [1.893, 6.811, 9.625], [-5.722, 12.331, 9.619], [-7.689, 10.946, 9.721], [-1.937, 6.814, 9.665], [-5.812, 6.838, 9.707], [-7.852, 14.865, 11.462], [-5.59, 13.948, 11.339], [0.023, 4.019, 11.494], [-1.97, 2.752, 11.542], [-9.737, 13.395, 11.449], [-3.87, 4.153, 11.539], [-3.66, 9.72, 11.649], [-1.871, 8.128, 11.658], [-6.048, 7.26, 12.069], [-7.762, 10.394, 12.117], [-5.49, 9.464, 13.09], [3.238, 5.496, 13.172], [-4.083, 5.777, 13.281], [-6.99, 12.943, 13.243], [-9.47, 11.799, 13.449], [-3.115, 10.958, 13.609], [-8.111, 8.446, 13.567], [0.271, 4.706, 13.747], [0.213, 2.308, 13.897], [1.72, 7.584, 13.971], [-1.674, 7.099, 13.903], [-2.131, 4.615, 14.229], [-3.862, 8.039, 14.261], [-6.742, 15.064, 14.271], [-5.343, 11.662, 14.321], [1.997, 5.281, 15.271], [-6.56, 9.26, 15.312], [-5.255, 5.911, 15.305], [-8.121, 12.602, 15.341], [-0.108, 8.092, 15.355], [-2.426, 9.015, 16.014], [-8.97, 10.203, 15.904], [-3.713, 12.391, 15.996], [1.153, 2.752, 16.032], [-0.949, 5.678, 16.161], [-6.396, 11.352, 16.642], [-7.887, 14.837, 16.542], [1.611, 7.118, 16.79], [-3.683, 4.676, 16.691], [-4.965, 7.958, 16.692], [-3.954, 10.347, 17.339], [-5.401, 13.656, 17.25], [-10.691, 11.574, 17.181], [-0.813, 3.604, 17.306], [-2.524, 6.977, 17.408], [-8.07, 10.586, 18.216], [2.084, 3.099, 18.248], [0.099, 6.179, 18.312], [-1.338, 9.449, 18.368], [-6.605, 7.296, 18.312], [-5.648, 9.725, 18.96], [-7.118, 13.102, 18.882], [2.98, 5.489, 18.874], [-2.593, 3.288, 19.109], [-4.131, 6.372, 19.143], [-8.277, 8.531, 19.548], [-9.675, 11.853, 19.47], [0.33, 4.124, 19.502], [-1.447, 7.434, 19.665], [-2.926, 10.723, 19.635], [-5.535, 11.765, 20.236], [-6.97, 15.119, 20.159], [-0.858, 2.02, 20.198], [-2.505, 5.161, 20.604], [-4.07, 8.45, 20.364], [-6.705, 9.314, 21.216], [-8.142, 12.613, 21.163], [1.918, 4.974, 21.141], [0.231, 8.133, 21.292], [-5.167, 5.905, 21.427], [-3.893, 12.372, 21.888], [-9.122, 10.178, 21.812], [0.956, 2.554, 21.769], [-0.514, 5.774, 21.772], [-2.521, 9.15, 22.022]]}}], "notes_on_the_results": {"notes": ["at hole barriers under 0.22 eV the Fermi level is inside r²SCAN's own valence band, whose holes may hold the barrier up", "the search could add or remove atoms at the chemical potentials given, as if from a reservoir, and the interface energy includes what that gained; had the two crystals been their only source, with pure elements left over, the same cells would give 1.26 J/m², or less if those elements reacted in turn"]}, "run_times": ["structure search with the learned potential PET-MAD, 7 runs (88 to 260 atoms): 255 to 1,738 s each on 16 vCPUs (AMD EPYC, Intel Xeon).", "r²SCAN relaxation in our DFT code, 3 runs (88 to 220 atoms): 78 to 655 s each on 16 vCPUs (AMD EPYC).", "r²SCAN single point in our DFT code (88 atoms): 188 s on 16 vCPUs (AMD EPYC).", "r²SCAN relaxation in our DFT code (260 atoms): 368 s on 60 vCPUs (AMD EPYC).", "r²SCAN single point in our DFT code, 2 runs (220 to 260 atoms): 228 to 246 s each on 60 vCPUs (AMD EPYC).", "r²SCAN single point in our DFT code (138 atoms): 175 s on 16 vCPUs (AMD EPYC)."]}